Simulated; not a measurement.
{"formula": "Rb2SmTmO4", "space_group": "P2/m", "property": "band gap", "method": {"name": "HSE06, without phonons or spin–orbit coupling", "program": "our DFT code", "known_error": "In our tests on crystals other than halides to which it gave 4 to 6 eV, HSE06 missed 14 measured band gaps by 0.4 eV on average, nearly always too narrow, and 28 edges of absorption by as much, either way."}, "notes": ["Real 4f levels can lie within the gap, and absorb light below it.", "Coordinates of k are in the reciprocal axes of the conventional cell.", "The remaining notes are on the crystal's structure and ground state.", "Sm and Tm are calculated as trivalent, with their 4f electrons held in the core, so those moments and levels are left out. Their PAW files are pslibrary's, regenerated with an added f projector that was set by agreement with VASP.", "Sm's empty 4f level may really lie below the conduction band, and narrow the gap. Tm's empty 4f level may really lie below the conduction band, and narrow the gap."], "values": {"band_gap_eV": 4.87, "gap_type": "indirect", "valence_top_at": "Γ", "conduction_bottom_at": "zone-boundary point k = (0.5, 0.5, −0.5)", "least_direct_gap_eV": 4.95, "least_direct_gap_at": "zone-boundary point k = (0.5, 0.5, −0.5)"}, "structure": {"cell": {"a": 6.062, "b": 3.497, "c": 6.82, "beta": 107.22}, "sites": [["Rb", "1a", 0, 0, 0], ["Rb", "1e", 0.5, 0.5, 0], ["Sm", "1f", 0, 0.5, 0.5], ["Tm", "1g", 0.5, 0, 0.5], ["O", "2m", 0.2364, 0, 0.6776], ["O", "2n", 0.2844, 0.5, 0.3249]], "relaxed_in": "r²SCAN", "starting_structure": "a calculated one from the Alexandria database"}, "ground_state": {"method": "r²SCAN", "program": "our DFT code", "energy_above_hull_meV_per_atom": 11, "band_gap_eV": 3.88, "magnetic_order_without_4f_moments": "none"}, "run_times": {"this_property": ["Our DFT code, HSE06 single point with band energies (8 atoms, 48 k-points, bands at 4 k-points): 38 s on 16 vCPUs (Intel Xeon)."]}}